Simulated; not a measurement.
{"material": "amorphous Zr₅₃Hf₄₇ oxide", "nominal_atomic_percent": {"Hf": 15.67, "O": 66.67, "Zr": 17.67}, "how_its_cells_were_made": "The learned potential PET-MAD-S 1.6 cooled 6 melts of about 102 atoms (starting temperature 4300 to 4500 K) at 95 to 99 K/ps, with its pressure corrected to DFT's, to 45% of their starting temperature, and then to 300 K in a few ps. VASP, in r²SCAN+rVV10 without spin, then relaxed each glass's atoms and volume at 0 K. Springs kept the hot anions from pairing. So fast a quench leaves more disorder than a real glass has, and the composition may really crystallise or unmix.", "cells": 6, "density": {"method": "The volume that VASP's r²SCAN+rVV10 gave after the learned potential's quench.", "known_error": "It was 4% from the measured density (root mean square) in 45 oxide glasses and dense films.", "g_per_cm3": 7.36}, "thermal_conductivity": {"method": "Calculated by the harmonic theory of Allen and Feldman, in r²SCAN+rVV10 without spin, by our plane-wave PAW DFT code. That relaxed each cell's atoms again at its volume, to 0.003 eV/Å, and found its force constants by perturbation theory, at 500 eV and Γ. They were interpolated to 4×4×4 wavevectors, with the long-ranged forces of the Born charges. A mode's diffusivity sums its couplings to the others by the heat flux, and we gave that sum's delta function a Gaussian's standard deviation of 1.1 meV, which is four spacings of the lower half of the modes. The modes have Bose–Einstein statistics, and the structure is frozen at every temperature. Anharmonicity, the long free paths of sound waves, any electrons' heat and a film's interfaces are left out.", "known_error": "It usually reads low, and it failed its check on films. For about 55 bulk oxide glasses at room temperature, it gave a median 0.8 of the measured value, and 0.65 to 1.1 for eight in ten. About a quarter of those were measured as diffusivities, which we multiplied by our own heat capacities. For 19 oxide and nitride films the median was 0.8 too, but that range was 0.5 to 1.6, and it predicted the changes between one laboratory's films no better than assuming none. In–Zn and In–Ga–Zn oxides read 0.45 to 0.75, and no oxide of Hf or Zr could be checked. Other temperatures are nearly unchecked, and the cold values can be much lower still, as Si₃N₄'s was at 100 K.", "numerical_tests": "In tests on three to fourteen oxide cells each, other k-points, a higher cutoff or HSE06 moved the value at 300 K by under 2%. Twice the atoms moved Al₂O₃'s by 2%, and SiO₂'s by −1 ± 8%. VASP's force constants, with our own sum, agreed within 3% in two cells.", "cautions": ["Some of these results are doubtful; see the notes after them."], "at_300_k_w_per_m_k": 0.925, "its_standard_error_over_the_cells": 0.02, "by_cell_at_300_k_w_per_m_k": {"1": 0.951, "2": 0.868, "3": 0.873, "4": 0.977, "5": 0.931, "6": 0.947}, "thermal_diffusivity_at_300_k_mm2_per_s": 0.364, "by_temperature_w_per_m_k": {"100 K": 0.436, "150 K": 0.62, "200 K": 0.757, "250 K": 0.855, "300 K": 0.925, "400 K": 1.01, "500 K": 1.06, "600 K": 1.09}, "notes_on_the_results": {"cautions": ["In cells 3 and 5, some interpolated modes away from Γ are imaginary, and are left out."]}}, "minimum_thermal_conductivity": {"method": "Cahill and Pohl's formula, for comparison, with the speeds of sound from Voigt's averages of VASP's r²SCAN+rVV10 elastic constants. For those a learned potential proposed how the ions follow a strain.", "known_error": "For about 75 oxides and nitrides, the value at 300 K was a median 1.0 times the measured one, and 0.7 to 1.6 for eight in ten. Such cells' Young's moduli average about a fifth under the measured ones, so the speeds are probably a tenth low.", "longitudinal_and_transverse_speeds_km_per_s": [5.14, 2.64], "at_300_k_w_per_m_k": 0.96, "at_high_temperature_w_per_m_k": 1.1}, "thermodynamics": {"method": "Our harmonic sums over the same r²SCAN+rVV10 modes of our DFT code, at constant volume.", "known_error": "They weren't checked against measurements. They leave out anharmonicity, expansion, the glass transition and the configurational entropy.", "heat_capacity_j_per_g_k": {"100 K": 0.138, "150 K": 0.212, "200 K": 0.271, "250 K": 0.314, "300 K": 0.345, "400 K": 0.385, "500 K": 0.407, "600 K": 0.421}, "vibrational_entropy_at_300_k_j_per_k_and_mole_of_atoms": 19.5, "zero_point_energy_mev_per_atom": 67.9}, "vibrations": {"method": "Our sums over the same harmonic r²SCAN+rVV10 modes and Allen–Feldman diffusivities of our DFT code, with the cells pooled. A participation ratio is 1 where all atoms share a mode's energy equally.", "known_error": "They weren't checked against measurements. In four cells of various glasses, VASP's wavenumbers agreed within about 5 cm⁻¹ (root mean square). So small a cell describes the lowest band poorly, and overstates a localised mode's participation ratio.", "columns": ["per cent of the modes", "their mean diffusivity in mm²/s", "per cent of the conductivity at 300 K", "their mean participation ratio at Γ", "per cent of the infrared intensity at Γ, by the Born charges of every cell"], "by_wavenumber_per_cm": {"0 to 50": [1.5, 0.94, 5.1, 0.17, 0.1], "50 to 100": [6.7, 0.518, 12.5, 0.23, 0.7], "100 to 150": [9.2, 0.428, 13.9, 0.27, 1.6], "150 to 200": [8.7, 0.389, 11.6, 0.34, 3.4], "200 to 250": [8.3, 0.341, 9.3, 0.38, 6.4], "250 to 300": [8.2, 0.317, 8.2, 0.4, 11.6], "300 to 350": [7.7, 0.314, 7.2, 0.4, 17.1], "350 to 400": [7.4, 0.334, 6.9, 0.39, 17.0], "400 to 450": [7.4, 0.332, 6.4, 0.37, 11.3], "450 to 500": [7.5, 0.319, 5.7, 0.37, 9.9], "500 to 550": [6.9, 0.299, 4.5, 0.33, 7.6], "550 to 600": [5.9, 0.278, 3.3, 0.3, 5.5], "600 to 650": [3.6, 0.247, 1.6, 0.27, 2.9], "650 to 700": [3.4, 0.279, 1.5, 0.3, 1.4], "700 to 750": [3.6, 0.261, 1.4, 0.25, 1.7], "750 to 800": [2.9, 0.182, 0.7, 0.14, 1.2], "800 to 850": [0.8, 0.07, 0.1, 0.07, 0.4], "850 to 900": [0.1, 0.109, 0.0, 0.03, 0.2]}}, "dielectric_response": {"method": "Perturbation theory in r²SCAN+rVV10 by our DFT code, on a shifted 2×2×2 mesh, with the ions' part from the harmonic modes at Γ. One soft mode can dominate that part in a cell, so these are medians over every cell.", "known_error": "These weren't themselves checked against measurements. In 356 oxide cells both constants were a median 2% above those of a method in VASP, whose static constant erred by about 25% against measured oxides. That one was 1.6 to 1.8 times too high for five of nine films with much La or Zr, and only 0.4 to 0.6 of the four highest measured constants, those of Nb₂O₅, SrTa₂O₆, LaLuO₃ and a bismuth borate.", "electronic_dielectric_constant": 4.59, "static_dielectric_constant": 22.6, "mean_born_charges_e": {"Hf": 5.04, "O": -2.54, "Zr": 5.13}}, "run_times": ["r²SCAN+rVV10 relaxation, perturbation theory with a field and Allen–Feldman sums in our DFT code, 6 runs (102 atoms): 621 to 838 s each on 16 vCPUs (AMD EPYC)."]}